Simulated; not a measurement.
{"title": "Selective deposition: HfCl₄ [hafnium tetrachloride] on a layer of the inhibitor Si(nPr)(OMe)₃ [trimethoxy(propyl)silane] on bare cubic TaN(100), distorted", "layer": {"each_molecule_binds_by": "Si(nPr)(OMe)₃ → SiC₆H₁₅O₃* + ½ H₂", "molecules_in_the_full_cell": 2, "molecules_per_nm2": 1.3, "note": "The layer is taken as given here, whether or not it would form and last at a process's temperature."}, "notation": "A star marks what is bound to the surface, and an inhibitor's group is written as its formula in square brackets.", "series": [{"series": "Selective deposition: HfCl₄ [hafnium tetrachloride] on a layer of Si(nPr)(OMe)₃ [trimethoxy(propyl)silane] on each surface", "what_changes": "the surface"}, {"series": "Selective deposition: each precursor on a layer of Si(nPr)(OMe)₃ [trimethoxy(propyl)silane] on bare cubic TaN(100), distorted", "what_changes": "the precursor"}, {"series": "Selective deposition: HfCl₄ [hafnium tetrachloride] on a layer of each inhibitor on bare cubic TaN(100), distorted", "what_changes": "the inhibitor"}], "method": {"slab": "The slab was cut from the bulk crystal, with 3 atomic layers. The lowest is held at the bulk's places. The best arrangements from annealing with the learned potential PET-MAD-S were at most 0.01 eV lower in DFT. Learned potentials proposed the layer's packing. For this record DFT relaxed all but the 32 held atoms of the slab's 146 (Ta₄₈Si₂C₁₂H₃₀N₄₈O₆), in a periodic cell of 12.41 by 12.41 Å at 90° (1.54 nm²) that is 25 Å high. Those atoms and that height are the full layer's.", "dft": "Plane-wave PAW DFT, with a cutoff of 540 eV (around which the plane waves fade out), a 3×3 mesh of k-points centred on Γ, Gaussian smearing of 0.2 eV and a dipole correction. Each gas is one molecule in a box, at the same cutoff. Structures were converged on r²SCAN+rVV10's own forces, to 0.05 eV/Å, or at worst 0.1, unless a doubt says otherwise, by our optimiser, in which a learned potential only chooses the next point. Each energy is then a single point with a search for lower electronic states, magnetic ones included. The values in optB88-vdW and rev-vdW-DF2 are such single points on r²SCAN+rVV10's structures, and not those methods' own minima or saddles.", "search": "The structures were proposed by the potential PET-MAD (PET-MAD-S 1.6, learned from r²SCAN without spin), with D3(BJ) added. It would flatten this face, so its forces on the face's atoms were shifted to vanish at the clean slab's structure in DFT. For binding, the whole precursor was dropped on the layer from up to 32 starts, and the lowest were briefly annealed with the layer. A reaction's own start counts as bound too, unless the potential's way in to it has a hump that would hinder it. A lower start behind such a hump is noted, or listed as a reaction if it binds by over 1.8 eV. Each search's energies count from the lowest, in DFT, of a few forms of the layer alone, among them any lower one that it had itself made. These reactions were searched, unless a note says otherwise: the sort that is fastest on the clean face and up to two others, at the roomiest places that the layer leaves, and the likeliest of a few sorts of attack on the inhibitor. For each, the precursor was lowered into the layer from up to 32 starts, held with its bonds half made, and annealed. The lowest structures were climbed to saddles, or scanned along those bonds. Where the top was low, the precursor was also drawn back out by stages, to look for a higher point on its way in. DFT then converged the best path's top and its products, but didn't follow the path between them. A saddle has a negative curvature in DFT along the reacting bonds, and may have soft unstable motions besides. Where none was reached, the top is a structure that springs held, without the springs' energy, which can lie above or below the true saddle. Where the way in has a top too, the values are for the one whose free energy at 500 K is estimated to be higher, and each rate takes whichever is higher by its own method and temperature. A second learned potential also annealed some of the best structures, and its structure is used where DFT found that clearly lower. A lower pose or path, or another reaction altogether, may exist.", "states": "All of these are r²SCAN+rVV10's, unless a key names another method. An atom's number is its place in the cell, and a bonded neighbour is any atom within about 1.3 times the sum of the covalent radii, which at a saddle can be a mere contact. Energies count from the surface before the step, with any arriving gas far away. Atoms' moments are Hirshfeld's. The dipole is the whole cell's, and is positive where its positive end is on top. The room above a site is the mean distance to the inhibitors' nearest heavy atom from points 1.5, 3 and 4.5 Å above it, each counted up to 6 Å. Positions are those of the precursor and the atoms that hold it, with the vacuum along +z.", "rates": "Rates are by transition-state theory, from each named method's energies on r²SCAN+rVV10's structures, with a value for each temperature. The spread is the range of the methods' logarithms. rev-vdW-DF2 and optB88-vdW are close kin, so their agreement shows little. Gases are ideal, with their translation, rigid rotation, symmetry number and spin. Vibrations from the clean face are r²SCAN+rVV10's harmonic ones for the same sort of state without the inhibitor, so they leave out any entropy that crowding takes. Estimated vibrations come from a rule of ours, which turns a gas's rigid motions into soft vibrations and is fitted to calculated ones, so their prefactors are only typical ones. On 919 calculated states, most of them outside that fit, it misses the free energy's thermal part by 12% on average (about 13-fold in a rate at 280 °C), and by far more with bulky ligands, so it's shifted to match a like calculated state where there is one. Every site is taken to cover 0.2 nm², to match the calculated one, to ignore its neighbours and to trap each molecule that strikes it while it's empty. Desorption follows from that by detailed balance. “At once” marks a constant over kT/h, about 10¹³ s⁻¹, where this theory fails and no spread is given. A reaction's rate is how fast an unreacted site is converted for good, if that were its only reaction. A product can fall back until its by-product leaves, or until a further step uses it up, which is assumed to take a second. Only the time that a site spends unreacted is counted, so a rate can exceed that step's. The rate includes the wait for a molecule, so it can't exceed the collisions, and methods that all reach that limit may still differ on the barrier. Tunnelling, other conformers and a weakly bound molecule's free gliding are left out, so the spread isn't the whole error. These are single steps on an ideal face, and not rates of growth."}, "known_errors": ["This method's transition states missed our check against measurements: r²SCAN+rVV10 put 18 of 19, mostly of small molecules on silicon and metals, lower against the gas than experiments do, and was off by 0.38 eV on average (76% of their mean size, or 3.7 decades in a rate at 250 °C), and rev-vdW-DF2 by 0.30 eV (59%). A second check judged r²SCAN+rVV10's mean errors by pass marks that we fixed beforehand. Its measurements are mostly of small molecules, and its desorptions mostly of weakly bound ones, near 200 K. The 55 free-energy barriers to desorption from metals were 22% off, mostly too high, which passes, but is no better than guessing one value for all (rev-vdW-DF2 was 30% off, mostly too low, and misses). Without Au and Ag r²SCAN+rVV10's error is 32%, which would miss. The 31 on bare oxides and graphite were 18% off, which passes (rev-vdW-DF2 was 29% off, and misses). The 20 prefactors of desorption were 1.5 decades off, mostly too high, which only just passes, but is no better than guessing one value for all. The 16 free-energy barriers to a first reaction on metals were 26% off, mostly too low, which misses (rev-vdW-DF2 was 26% off, mostly too low, and misses). The 14 free-energy barriers to a layer's decomposition on metals were 51% off, mostly too high, which misses, and is no better than guessing one value for all (rev-vdW-DF2 was 50% off, and misses). The worst was four times too high, in a perfect layer that left its fragments no free site, and 3 more layers gave no value. The 10 chances that a precursor reacts at a collision were 4.2 decades off, too high in 8, which misses, and is no better than guessing one value for all (rev-vdW-DF2 was 4.0 decades off, too high in 8, and misses). About half of those references are our estimates from the dose that saturates a face, whereas the calculation is for its best site. The 12 chances that H₂ or CH₄ reacts at a collision with a metal were 1.6 decades off, too high in 12, which passes (rev-vdW-DF2 was 1.0 decades off, too high in 10, and passes). The 43 full layers' densities were 27% off, which misses. On metals the outcome was right for 42 of 43 molecules that react on heating, and 18 of 27 that leave whole, which misses. Another 5 of its slowest cases hadn't ended. No rate was checked for a precursor of Mo, Ru or Hf, on a native oxide, or for any precursor on a layer.", "The layer is one packing in a small periodic cell, on an ideal slab, and a missing molecule repeats in every cell. A real layer has a range of gaps, and boundaries and dirt, and can spread aside to make room. A co-reactant can also change it, as by hydrolysing a silane's remaining ligands. So these numbers don't say whether a real film grows. No barrier in a layer has been checked against a measurement.", "Forty cases on layers were searched again, from another seed and with twice the effort. In r²SCAN+rVV10, 76 bound states moved by 0.06 eV on average (5% of the binding), and three were lower by 0.2 to 0.9 eV. 126 reactions' tops moved by 0.15 eV (13% of their mean distance from the gas's level): 12 were lower by 0.2 to 1.3 eV, and 14 higher by 0.2 to 1.0. So the fastest rate at 250 °C moved over a hundredfold on 17 of 75 faces. Both searches share their potentials and their rules for sites, and can miss the same path.", "Outside the rates, energies are electronic ones, extrapolated to no smearing, with no zero-point, thermal or entropy terms and no spin–orbit coupling. They hold for this slab and coverage, and the slab's size wasn't varied for this case.", "These are calculated steps on ideal slabs, and no forecast of whether or where a film grows, even where the methods agree. A rule that we built on such steps called 22 of 50 published cases of selective deposition rightly (44%), where always saying “no selectivity” gets 25.", "The TaN(100) slab isn't in its lowest form. The values here count from the slab as it was prepared, unless they say otherwise. We didn't test whether a state has taken a lower form.", "Our TaN(100) has only three planes, which may be too few. "], "doubts": ["Real cubic TaN has vacancies. This perfect, thin slab distorts, which lifts one top N in four and lowers the energy by about 0.17 eV for each top Ta. That pattern is this cell's, not a measured one, and an adsorbate can change it."], "on_the_full_layer": {"doubts": ["Some of these results are doubtful; see the notes after them."], "the_layer_alone": {"room_above_the_roomiest_site_Å": 3.9, "moments_muB": {"cell": -0.33}, "work_function_eV": 2.46, "cell's_moment_by_method_muB": {"r²SCAN+rVV10": 0.3, "rev-vdW-DF2": 0.0, "optB88-vdW": 0.0}, "dipole_e_Å": 1.07}, "notes_on_the_results": {"doubts": ["The single point of the layer alone lies 0.07 eV below the run that made its structure, so the two are probably in different electronic states."]}}, "on_the_layer_with_one_molecule_missing": {"the_layer_alone": {"room_above_the_roomiest_site_Å": 5.2, "moments_muB": {"cell": 0.25}, "work_function_eV": 2.75, "dipole_e_Å": 0.82}, "reactions": [{"sort": "scission of its Hf–Cl bond", "equation": "HfCl₄ → HfCl₃* + Cl*", "outcome": "DFT converged a saddle. On the way in between the inhibitors, the potential found no hump that lay above both its own top of the reaction and a level 1.1 eV under the gas.", "doubts": ["Some of these results are doubtful; see the notes after them."], "values": [{"quantity": "energy of the saddle, from the layer and the gas apart", "eV": {"r²SCAN+rVV10": -1.77, "optB88-vdW": -1.6, "rev-vdW-DF2": -1.44}, "agreement": "The slab's 3 methods with dispersion agree on the sign, and span 0.33 eV, or 19% of r²SCAN+rVV10's value."}, {"quantity": "barrier, from the bound precursor to the saddle", "eV": {"r²SCAN+rVV10": 1.73, "optB88-vdW": 1.62, "rev-vdW-DF2": 1.61}, "agreement": "The slab's 3 methods with dispersion span 0.12 eV, or 7% of r²SCAN+rVV10's value."}, {"quantity": "that top less the same reaction's on the clean face, each from its own reactants apart, in its own cell and at its own best site, which needn't be the same one", "eV": {"r²SCAN+rVV10": 1.2, "optB88-vdW": 0.9, "rev-vdW-DF2": 0.97}, "agreement": "The slab's 3 methods with dispersion agree on the sign, and span 0.30 eV, or 25% of r²SCAN+rVV10's value."}, {"quantity": "reaction energy with all the products on the surface, from the layer and the gas apart", "eV": {"r²SCAN+rVV10": -2.88, "optB88-vdW": -2.6, "rev-vdW-DF2": -2.4}, "agreement": "The slab's 3 methods with dispersion agree on the sign, and span 0.48 eV, or 17% of r²SCAN+rVV10's value."}], "notes": ["optB88-vdW's values are less sure, since the program warned of the reaction's top and the products on the surface (density in vacuum).", "In optB88-vdW the atoms' moments differ much from r²SCAN+rVV10's in the reaction's top, the products on the surface and the layer alone.", "rev-vdW-DF2's values are less sure, since the program warned of the reaction's top and the products on the surface (density in vacuum).", "In rev-vdW-DF2 the atoms' moments differ much from r²SCAN+rVV10's in the reaction's top, the products on the surface and the layer alone."], "states": [{"state": "the reaction's top", "energy_eV": -1.77, "lengths_Å": {"Hf122–Cl123": 4.13, "Cl123–Ta65": 2.81}, "height_of_its_Hf_above_the_undisturbed_layer's_highest_heavy_atom_Å": -0.4, "bonded_neighbours_Å": {"Ta65": "N49 2.19, N81 2.23, N84 2.24, N93 2.24, N96 2.29, Cl123 2.81", "Hf122": "N81 1.97, H121 2.31, Cl124 2.36, Cl125 2.36, Cl126 2.41", "Cl123": "Ta77 2.68, Ta65 2.81"}, "bader_charges_e": {"Ta65": 1.86, "Hf122": 2.23, "Cl123": -0.7}, "moments_muB": {"cell": 0.78, "Ta65": 0.0, "Hf122": 0.0, "Cl123": 0.0}, "work_function_eV": 3.26, "dipole_e_Å": 0.38}, {"state": "the products on the surface", "energy_eV": -2.88, "lengths_Å": {"Hf122–Cl123": 6.18, "Cl123–Ta65": 3.96}, "height_of_its_Hf_above_the_undisturbed_layer's_highest_heavy_atom_Å": -0.9, "bonded_neighbours_Å": {"Ta65": "N49 2.16, N93 2.19, N84 2.21, N81 2.23, N96 2.44", "Hf122": "N81 2.24, N85 2.35, Cl124 2.35, Cl126 2.47, Cl125 2.56", "Cl123": "Ta77 2.42"}, "bader_charges_e": {"Ta65": 1.73, "Hf122": 2.0, "Cl123": -0.68}, "moments_muB": {"cell": 0.92, "Ta65": 0.03, "Hf122": 0.01, "Cl123": 0.0}, "work_function_eV": 3.78, "dipole_e_Å": -0.09}], "positions_Å": {"the reaction's top": "N49 4.62 4.82 8.13; Ta65 4.70 4.70 10.31; Ta69 7.67 4.70 10.34; Ta70 7.69 7.66 10.33; Ta77 1.54 4.70 10.31; N81 6.09 6.14 11.31; N84 6.22 3.08 10.60; N93 3.11 6.28 10.24; N96 3.13 3.04 10.18; H121 5.45 7.63 14.11; Hf122 6.82 6.04 13.14; Cl123 3.02 4.56 12.55; Cl124 5.56 5.27 14.98; Cl125 8.37 4.28 12.87; Cl126 8.39 7.86 12.95"}, "notes_on_the_results": {"doubts": ["Its saddle wasn't followed down to the reactants and the products.", "The single point of the products on the surface lies 0.06 eV below the run that made its structure, so the two are probably in different electronic states."]}}], "not_searched": ["No further reaction was searched, since in the learned potential the precursor reacts freely with the face itself."], "note_on_the_rates": "The bound precursor hardly leaves at these temperatures, so its metal is taken up however slowly it then reacts.", "rates": {"celsius": [150, 250, 350], "gas_pressure_Pa": 10, "log10_collisions_with_a_site_per_second": [4.2, 4.1, 4.1], "the_whole_molecule": {"vibrations": "estimated", "entropy_of_adsorption_J_per_mol_K_at_250_C_and_1_bar": -209, "log10_share_of_sites_taken_if_it_did_not_react": {"r²SCAN+rVV10": [0.0, 0.0, 0.0], "rev-vdW-DF2": [0.0, 0.0, 0.0], "optB88-vdW": [0.0, 0.0, 0.0], "spread": [0.0, 0.0, 0.0]}}, "reactions": [{"equation": "HfCl₄ → HfCl₃* + Cl*", "note": "By r²SCAN+rVV10 at 250 °C its product mostly falls back, so its rate rests on the assumed further step, and would be higher if that is quicker.", "vibrations": "from the clean face and estimated", "over_its_transition_state_from_the_bound_molecule": {"log10_prefactor_per_second_at_250_C": 13.1, "arrhenius_activation_energy_eV_at_250_C": {"r²SCAN+rVV10": 1.78, "rev-vdW-DF2": 1.65, "optB88-vdW": 1.67}, "log10_rate_constant_per_second": {"r²SCAN+rVV10": [-8.1, -4.0, -1.3], "rev-vdW-DF2": [-6.5, -2.8, -0.2], "optB88-vdW": [-6.7, -3.0, -0.4], "spread": [1.6, 1.2, 1.1]}}, "log10_reverse_rate_constant_per_second": {"r²SCAN+rVV10": [-0.8, 1.7, 3.4], "rev-vdW-DF2": [0.9, 3.1, 4.6], "optB88-vdW": [0.4, 2.7, 4.2], "spread": [1.7, 1.4, 1.2]}, "log10_rate_of_first_reaching_its_product_per_site_per_second": {"r²SCAN+rVV10": [-8.1, -4.0, -1.3], "rev-vdW-DF2": [-6.5, -2.8, -0.2], "optB88-vdW": [-6.7, -3.0, -0.4], "spread": [1.6, 1.2, 1.1]}, "log10_rate_per_site_per_second": {"r²SCAN+rVV10": [-8.1, -5.8, -4.7], "rev-vdW-DF2": [-7.5, -5.9, -4.8], "optB88-vdW": [-7.3, -5.7, -4.6], "spread": [0.8, 0.2, 0.2]}}]}}, "run_times": ["annealing of the layer with the learned potential PET-MAD and D3(BJ), 2 runs (121 to 146 atoms): 210 to 445 s each on 16 vCPUs (AMD EPYC, Intel Xeon).", "search for the precursor's poses on the layer with the learned potential PET-MAD and D3(BJ), 2 runs (126 to 151 atoms): 542 to 731 s each on 16 vCPUs (AMD EPYC, Intel Xeon).", "search for the precursor's reaction in the layer with the learned potential PET-MAD and D3(BJ), 3 runs (126 to 151 atoms): 1,508 to 2,665 s each on 16 vCPUs (AMD EPYC, Intel Xeon).", "r²SCAN+rVV10 relaxation of a molecule in the DFT code, with the learned potential PET-MAD choosing the steps (5 atoms): 19 s on 8 vCPUs (AMD EPYC).", "r²SCAN+rVV10 single point of a molecule in the DFT code, with a search for lower electronic states (5 atoms): 35 s on 8 vCPUs (AMD EPYC).", "r²SCAN+rVV10 relaxation, with the learned potential PET-MAD choosing the steps, 14 runs (121 to 151 atoms): 146 to 3,289 s each on 16 vCPUs (AMD EPYC, Intel Xeon).", "anneals by molecular dynamics, and relaxations with a learned potential, and not DFT, 6 runs (126 to 151 atoms): 147 to 256 s each on one shared H100.", "r²SCAN+rVV10 single point, with a search for lower electronic states, 11 runs (121 to 151 atoms): 3,526 to 14,276 s each on 32 vCPUs (AMD EPYC, Intel Xeon).", "r²SCAN+rVV10 held relaxation, with the learned potential PET-MAD choosing the steps, 2 runs (151 atoms): 1,083 to 1,522 s each on 16 vCPUs (AMD EPYC).", "r²SCAN+rVV10 search for a saddle in the DFT code, with the learned potential PET-MAD choosing the steps, 4 runs (126 to 151 atoms): 736 to 1,773 s each on 16 vCPUs (AMD EPYC, Intel Xeon).", "rev-vdW-DF2 single point, with a search for lower electronic states, 11 runs (121 to 151 atoms): 446 to 1,382 s each on 32 vCPUs (AMD EPYC, Intel Xeon).", "optB88-vdW single point, with a search for lower electronic states, 11 runs (121 to 151 atoms): 414 to 1,360 s each on 32 vCPUs (AMD EPYC, Intel Xeon).", "rev-vdW-DF2 single point of a molecule in the DFT code, with a search for lower electronic states (5 atoms): 25 s on 8 vCPUs (AMD EPYC).", "optB88-vdW single point of a molecule in the DFT code, with a search for lower electronic states (5 atoms): 25 s on 8 vCPUs (AMD EPYC)."]}